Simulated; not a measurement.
{"formula": "C22H29BO4", "space_group": "P1", "property": "relaxed structure and formation energy", "method": {"name": "r²SCAN+rVV10", "program": "dft", "known_error": "On molecular and organic crystals with hydrogen in our tests, none with a Hubbard U, it put 14 formation energies 0.1 eV per atom below their measured enthalpies, and made volumes 5% too small, on average. Its competing phases and elements may have used any of our builds. Put on one zero, their energies agreed within 0.13 meV per atom in nine of ten, but about one magnetic run in fifty ended in another state."}, "notes": ["The hull is built from a list of measured and predicted phases of these elements, in the same method. Most of those were relaxed by a learned potential and then loosely by DFT, which in a few left the potential's cell as it was.", "The formation energy leaves out zero-point energy, which matters with so much hydrogen.", "The cohesive energy is relative to free atoms, and not to free molecules.", "An organic compound can lie far above the hull and still keep, since its bonds change only over high barriers.", "The groups are judged by their atoms' distances, and leave out bonds to metals.", "A label such as C1 counts that element's sites, in the structure's order.", "The formation energy is relative to graphite, H₂ molecules, α-rhombohedral B and O₂ molecules.", "Our list of phases has no other structure of this formula, so none was compared.", "In a crystal of molecules, the gap in r²SCAN+rVV10 was typically 35 to 45% narrower than by G₀W₀ in our tests."], "structure": {"cell": {"a": 6.132, "b": 9.086, "c": 10.064, "alpha": 69.05, "beta": 74.21, "gamma": 71.61}, "sites": [["C", "1a", 0, 0, 0], ["C", "1a", -0.0023, 0.2144, 0.3097], ["C", "1a", 0.0307, 0.7682, 0.2227], ["C", "1a", 0.0537, 0.5297, 0.4541], ["C", "1a", 0.1047, 0.0906, 0.8713], ["C", "1a", 0.1165, 0.103, 0.4424], ["C", "1a", 0.1351, 0.865, 0.0911], ["C", "1a", 0.161, 0.6343, 0.3105], ["C", "1a", 0.1696, 0.2361, 0.1671], ["C", "1a", 0.1672, 0.6384, 0.8822], ["C", "1a", 0.197, 0.4945, 0.5706], ["C", "1a", 0.3237, 0.968, 0.4116], ["C", "1a", 0.3498, 0.0514, 0.8287], ["C", "1a", 0.383, 0.8245, 0.0473], ["C", "1a", 0.4059, 0.5273, 0.8574], ["C", "1a", 0.4067, 0.593, 0.2636], ["C", "1a", 0.4863, 0.9212, 0.915], ["C", "1a", 0.5139, 0.6854, 0.1374], ["C", "1a", 0.686, 0.5169, 0.6416], ["C", "1a", 0.7892, 0.1669, 0.2995], ["C", "1a", 0.8006, 0.6172, 0.5018], ["C", "1a", 0.9449, 0.0346, 0.5741], ["H", "1a", -0.0016, 0.1908, 0.8008], ["H", "1a", 0.0339, 0.9767, 0.6667], ["H", "1a", 0.0562, 0.6417, 0.8123], ["H", "1a", 0.0838, 0.5962, 0.9948], ["H", "1a", 0.0791, 0.3274, 0.082], ["H", "1a", 0.1142, 0.4285, 0.6763], ["H", "1a", 0.1818, 0.7613, 0.8618], ["H", "1a", 0.2125, 0.6081, 0.5776], ["H", "1a", 0.2378, 0.1236, 0.1373], ["H", "1a", 0.2682, 0.8851, 0.3784], ["H", "1a", 0.3154, 0.2771, 0.1727], ["H", "1a", 0.3721, 0.4194, 0.5481], ["H", "1a", 0.4003, 0.4104, 0.8532], ["H", "1a", 0.3964, 0.8992, 0.51], ["H", "1a", 0.4288, 0.124, 0.7265], ["H", "1a", 0.4597, 0.0146, 0.3264], ["H", "1a", 0.5052, 0.5062, 0.9406], ["H", "1a", 0.5146, 0.487, 0.3282], ["H", "1a", 0.6749, 0.89, 0.8821], ["H", "1a", 0.6501, 0.173, 0.393], ["H", "1a", 0.7025, 0.6511, 0.1058], ["H", "1a", 0.6926, 0.6398, 0.4224], ["H", "1a", 0.7202, 0.2483, 0.2023], ["H", "1a", 0.7914, 0.7352, 0.5114], ["H", "1a", 0.7963, 0.1307, 0.5992], ["H", "1a", 0.8111, 0.0298, 0.0324], ["H", "1a", 0.8424, 0.0435, 0.2913], ["H", "1a", 0.842, 0.8032, 0.2516], ["H", "1a", 0.8821, 0.9438, 0.5572], ["B", "1a", 0.0532, 0.368, 0.4274], ["O", "1a", 0.1959, 0.2184, 0.478], ["O", "1a", 0.5337, 0.6091, 0.7205], ["O", "1a", 0.7239, 0.3699, 0.6767], ["O", "1a", 0.9168, 0.3714, 0.3381]], "relaxed_in": "r²SCAN+rVV10", "before_relaxation": {"source": "a measured one from the Crystallography Open Database", "space_group": "P1", "cell": {"a": 6.217, "b": 9.162, "c": 10.377, "alpha": 68.89, "beta": 72.91, "gamma": 71.41}, "sites": [["C", "1a", 0, 0, 0], ["C", "1a", 0.0017, 0.2199, 0.3079], ["C", "1a", 0.0356, 0.7698, 0.2173], ["C", "1a", 0.061, 0.5335, 0.4434], ["C", "1a", 0.1015, 0.0912, 0.874], ["C", "1a", 0.1208, 0.1099, 0.4337], ["C", "1a", 0.1368, 0.8672, 0.0871], ["C", "1a", 0.1659, 0.64, 0.3016], ["C", "1a", 0.1708, 0.242, 0.166], ["C", "1a", 0.1728, 0.6453, 0.8668], ["C", "1a", 0.2046, 0.4988, 0.5546], ["C", "1a", 0.3254, 0.9761, 0.4018], ["C", "1a", 0.3447, 0.0567, 0.8292], ["C", "1a", 0.3817, 0.8318, 0.0415], ["C", "1a", 0.4042, 0.5334, 0.8409], ["C", "1a", 0.4109, 0.6034, 0.2529], ["C", "1a", 0.4822, 0.9297, 0.9111], ["C", "1a", 0.5143, 0.6962, 0.1286], ["C", "1a", 0.6944, 0.5212, 0.6332], ["C", "1a", 0.7955, 0.1711, 0.3005], ["C", "1a", 0.8096, 0.6204, 0.4951], ["C", "1a", 0.952, 0.042, 0.5663], ["H", "1a", 0.0075, 0.1785, 0.8163], ["H", "1a", 0.0313, 0.9907, 0.646], ["H", "1a", 0.0827, 0.655, 0.7997], ["H", "1a", 0.0904, 0.6028, 0.9633], ["H", "1a", 0.0929, 0.3269, 0.0933], ["H", "1a", 0.1289, 0.4391, 0.6469], ["H", "1a", 0.1933, 0.7515, 0.8547], ["H", "1a", 0.2155, 0.6009, 0.5598], ["H", "1a", 0.2242, 0.1408, 0.1414], ["H", "1a", 0.2739, 0.9024, 0.3749], ["H", "1a", 0.304, 0.2727, 0.1721], ["H", "1a", 0.3605, 0.4346, 0.5276], ["H", "1a", 0.386, 0.4319, 0.8366], ["H", "1a", 0.3933, 0.9168, 0.4857], ["H", "1a", 0.4137, 0.1216, 0.7421], ["H", "1a", 0.4419, 0.0222, 0.3239], ["H", "1a", 0.4858, 0.5073, 0.9181], ["H", "1a", 0.5045, 0.5125, 0.3081], ["H", "1a", 0.6458, 0.9072, 0.8801], ["H", "1a", 0.6761, 0.1754, 0.3861], ["H", "1a", 0.6783, 0.6694, 0.1], ["H", "1a", 0.7181, 0.6463, 0.4228], ["H", "1a", 0.7325, 0.2453, 0.2178], ["H", "1a", 0.8104, 0.7231, 0.5061], ["H", "1a", 0.8206, 0.1297, 0.5868], ["H", "1a", 0.8361, 0.0256, 0.0297], ["H", "1a", 0.8447, 0.0612, 0.2929], ["H", "1a", 0.8719, 0.7951, 0.2475], ["H", "1a", 0.8958, 0.9621, 0.5512], ["B", "1a", 0.0591, 0.373, 0.4186], ["O", "1a", 0.2002, 0.2257, 0.4658], ["O", "1a", 0.5356, 0.614, 0.7071], ["O", "1a", 0.7331, 0.3761, 0.6701], ["O", "1a", 0.9208, 0.3751, 0.3363]]}}, "values": {"formation_energy_eV_per_atom": -0.267, "energy_above_hull_meV_per_atom": 133, "cohesive_energy_eV_per_atom": 4.82, "band_gap_eV": 3.37, "gap_is_direct": true, "least_direct_gap_eV": 3.37, "density_g_per_cm3": 1.25, "volume_Å3_per_atom": 8.73, "magnetic_order": "none", "covalent_groups_of_non_metals_per_formula_unit": {"C22H29BO4": 1}, "dimensions_of_bonding": 0, "is_polar": true, "nearest_neighbours_Å": {"C–H": 1.08, "C–O": 1.21, "B–O": 1.37, "C–C": 1.37}, "neighbours": {"C1, C3, C5, C13, C16, C17 and C18": "1 H at 1.08 to 1.09 Å and 2 C at 1.37 to 1.42 Å (C–C–C 120 to 122°)", "C2 and C6": "1 O at 1.46 to 1.47 Å and 3 C at 1.51 to 1.56 Å", "C4": "3 C (1 at 1.52 and 2 at 1.54 Å) and 1 B at 1.59 Å", "C7, C8 and C14": "3 C at 1.38 to 1.52 Å", "C9, C10, C11, C12, C20 and C22": "3 H at 1.09 Å and 1 C at 1.51 to 1.54 Å", "C15": "2 H at 1.09 Å (109° apart), 1 O at 1.45 Å and 1 C at 1.51 Å (O–C–C 108°)", "C19": "2 O at 1.21 and 1.34 Å (124° apart) and 1 C at 1.50 Å", "C21": "2 H at 1.09 and 1.10 Å (107° apart) and 2 C at 1.50 and 1.54 Å (C–C–C 112°)", "H1, H2, H3, H4, H5, H6, H7, H8, H9, H10, H11, H12, H13, H14, H15, H16, H17, H18, H19, H20, H21, H22, H23, H24, H25, H26, H27, H28 and H29": "1 C at 1.08 to 1.10 Å", "B": "2 O at 1.37 Å (114° apart) and 1 C at 1.59 Å", "O1 and O4": "1 B at 1.37 Å and 1 C at 1.46 to 1.47 Å (B–O–C 106 to 107°)", "O2": "2 C at 1.34 and 1.45 Å (118° apart)", "O3": "1 C at 1.21 Å"}, "lowest_mixture_of_other_formulas": [{"formula": "CH4", "space_group": "I-43m", "share_of_atoms": 0.536, "formation_energy_eV_per_atom": -0.258, "structure_is_from": "the Materials Project"}, {"formula": "C", "share_of_atoms": 0.286}, {"formula": "H3BO3", "space_group": "P3_2", "share_of_atoms": 0.125, "formation_energy_eV_per_atom": -1.633, "structure_is_from": "the Materials Project"}, {"formula": "H2O", "space_group": "R-3", "share_of_atoms": 0.054, "formation_energy_eV_per_atom": -1.067, "structure_is_from": "the Materials Project"}], "energy_above_that_mixture_meV_per_atom": 133}, "measured": ["Measured at 100 K: a = 6.217 Å, b = 9.162 Å, c = 10.377 Å, α = 68.89°, β = 72.91° and γ = 71.41° (Journal of the American Chemical Society, 2010; COD 4102813). The relaxed volume is 4.5% smaller. In the measured cell, the relaxed fractional coordinates put every atom but H within 0.11 Å of its measured place, and every H within 0.27 Å. A measured place of H is often rough, above all where it was found with X-rays, which hardly see H and put it too near the atom that it is bonded to."], "notes_on_the_results": {"notes": ["DFT reaches this structure both by itself and after a learned potential has taken the relaxation's first steps. No distortion of lower symmetry was looked for, except any that an order of spins or orbitals brings, so the crystal may be unstable against one.", "The strongest bonds, judged by their lengths, form separate C₂₂H₂₉BO₄ groups, and the shortest contact between those is H–O at 2.24 Å. Between atoms other than H it is C–O at 3.26 Å.", "No moments survive from a start with parallel spins.", "The band gap is direct, at the zone-boundary point k = (0.5, 0, 0.5). The conduction bands are as low at the zone-boundary point k = (0.5, 0.5, 0), to within 0.01 eV. Here k is in the reciprocal axes of the conventional cell."]}, "run_times": {"relaxation_and_ground_state": ["The learned potential PET-MAD, first guess at the structure, which DFT may not use (56 atoms): 83 s on 4 vCPUs (AMD EPYC).", "r²SCAN+rVV10 single point, 2 runs (56 atoms, spin-polarised): 21 s (24 k-points) and 23 s (18 k-points) on 16 vCPUs.", "r²SCAN+rVV10 relaxation, 3 runs (56 atoms): from 44 s (16 k-points, 15 steps) to 69 s (18 k-points, 12 steps) on 16 vCPUs (Intel Xeon), summing to 3.0 min.", "r²SCAN+rVV10 single point with band energies, 3 runs (56 atoms, 24 k-points): from 24 s (bands at 30 k-points) to 55 s (bands at 111 k-points) on 16 vCPUs (Intel Xeon), summing to 1.9 min.", "Together these used 95 vCPU-minutes."]}}